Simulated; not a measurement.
{"formula": "BaCuF6", "space_group": "R-3m", "property": "lattice thermal conductivity", "of": {"temperature_K": 300}, "method": {"name": "harmonic phonons by finite displacements in r²SCAN", "program": "Our DFT code for the forces and phonopy 4.13 for the interpolation, with our own scripts for the force constants and sums", "known_error": "In our tests of r²SCAN, 11 of 136 crystals with a measured structure had an imaginary mode, and in 7 crystals whose lowest mode was at 20i to 73i cm⁻¹, VASP's lay within 9 cm⁻¹ of it."}, "notes": ["The electrons are smeared by 0.15 eV, which weakens any anomaly that comes from the Fermi surface.", "The k-points can move a metal's low modes far: in our tests a denser mesh raised one by half in one metal, and made a large imaginary one real in another.", "The spectrum is that of this magnetic state, and weak moments that the real metal lacks could hide an instability.", "Wavevectors q are in the reciprocal axes of the conventional cell.", "The remaining notes are on the crystal's structure and ground state.", "Without a U, r²SCAN can turn an insulating oxide or halide with moments into a metal.", "r²SCAN can give a metal moments that are too large, or that the real one lacks, and can choose the wrong order."], "caution": "Some of these results are doubtful; see the notes after them.", "structure": {"cell": {"a": 5.159, "c": 14.381}, "sites": [["Ba", "3a", 0, 0, 0], ["Cu", "3b", 0, 0, 0.5], ["F", "18h", 0.1642, 0.8358, 0.426]], "relaxed_in": "r²SCAN", "starting_structure": "a calculated one from the Alexandria database"}, "values": {"conductivity_W_per_m_K": null}, "ground_state": {"method": "r²SCAN", "program": "our DFT code", "energy_above_hull_meV_per_atom": 37, "magnetic_order": "ferromagnetic", "kind_of_order_is_decided_in_this_method": false}, "notes_on_the_results": {"notes": ["No conductivity was calculated, since the Boltzmann equation needs every phonon to be real.", "The imaginary modes weren't calculated again with more k-points, although too few can make one where the bands are steep.", "There are imaginary modes at 3 of the 4 wavevectors that were calculated. The lowest calculated mode is 175i cm⁻¹ at q = (0, 1/2, 1). It has 100% of its kinetic energy on F, and moves the atoms mostly along c. F moves furthest. So in r²SCAN the crystal would distort at 0 K, but that functional can invent such a mode in a magnetic metal. In our test it gave a stable ferromagnet (hcp Co) a mode of about 250i cm⁻¹ in two codes, where PBEsol has a real one at 266 cm⁻¹.", "The remaining notes are on the crystal's structure and ground state.", "Another structure of this formula, one from Alexandria in space group R-3m too but with its atoms arranged differently, lies 26 meV per atom below the crystal.", "The magnetic order is undecided, since the lowest states are too close to rank with confidence.", "The Cu ions lie on a symmetry axis and, by a rough count from the net moment, may have their d level partly filled. Uniform strains that split it led to no clearly lower state, but no run started from a Jahn–Teller distortion that alternates from ion to ion. So r²SCAN could have missed a gap that needs such a distortion, or an order of the orbitals or charges."]}, "run_times": {"this_property": ["Our DFT code, r²SCAN single point (8 atoms, 800 k-points, spin-polarised): 91 s on 4 vCPUs (Intel Xeon).", "Our DFT code, r²SCAN single point, 27 runs (spin-polarised): from 35 s (8 atoms, 800 k-points) to 3.1 min (16 atoms, 400 k-points) on 16 vCPUs, summing to 40 min.", "phonopy, phonon spectrum and thermal properties from given force constants (8 atoms): 2 s on 4 vCPUs (Intel Xeon).", "phonopy, phonon density of states from given force constants (8 atoms): 2 s on 4 vCPUs (Intel Xeon).", "Together these used 11 vCPU-hours."]}}